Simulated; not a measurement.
{"formula": "Hf3NbAl2C2", "space_group": "P3m1", "property": "electric field gradients and quadrupole couplings", "method": {"name": "r²SCAN", "program": "dft", "known_error": "In our tests on 74 crystals, 83 quadrupole couplings of various elements lay typically 10% from the measured ones, and within 25% four times in five, though small ones can be far off."}, "notes": ["The gradients are for atoms at rest. Vzz is the tensor's principal value of largest size. A coupling is the size of eQVzz/h, for the isotope's tabulated quadrupole moment Q (Stone, IAEA, INDC(NDS)-0833, 2021). A site's number counts its element's sites in the structure's order.", "Spin–orbit coupling is left out, which can move the gradients at and beside Hf. In our tests it moved some heavy elements' by next to nothing, and Bi's in Bi₂Se₃ by over half."], "structure": {"cell": {"a": 3.214, "c": 14.282}, "sites": [["Hf", "1a", 0, 0, 0], ["Hf", "1a", 0, 0, 0.3289], ["Hf", "1b", "1/3", "2/3", 0.5067], ["Nb", "1b", "1/3", "2/3", 0.8254], ["Al", "1a", 0, 0, 0.6702], ["Al", "1b", "1/3", "2/3", 0.1647], ["C", "1c", "2/3", "1/3", 0.4171], ["C", "1c", "2/3", "1/3", 0.9109]], "relaxed_in": "r²SCAN", "starting_structure": "a calculated one, made by putting other elements into a structure from the Materials Project or the Crystallography Open Database and relaxing it with the learned potential PET-OMat"}, "values": {"sites": {"Hf1": {"Vzz_1e21_V_per_m2": 9.29, "asymmetry": 0.0, "isotope": "177Hf", "quadrupole_coupling_size_MHz": 757, "highest_NQR_line_MHz": 162}, "Hf2": {"Vzz_1e21_V_per_m2": 10.6, "asymmetry": 0.0, "isotope": "177Hf", "quadrupole_coupling_size_MHz": 860, "highest_NQR_line_MHz": 184}, "Hf3": {"Vzz_1e21_V_per_m2": 12.4, "asymmetry": 0.0, "isotope": "177Hf", "quadrupole_coupling_size_MHz": 1010, "highest_NQR_line_MHz": 216}, "Nb": {"Vzz_1e21_V_per_m2": -0.1, "asymmetry": 0.0, "isotope": "93Nb", "quadrupole_coupling_size_MHz": 0.767, "highest_NQR_line_MHz": 0.128}, "Al1": {"Vzz_1e21_V_per_m2": -4.81, "asymmetry": 0.0, "Vzz_axis": "along c", "isotope": "27Al", "quadrupole_coupling_size_MHz": 17.0, "highest_NQR_line_MHz": 5.11}, "Al2": {"Vzz_1e21_V_per_m2": -4.92, "asymmetry": 0.0, "Vzz_axis": "along c", "isotope": "27Al", "quadrupole_coupling_size_MHz": 17.5, "highest_NQR_line_MHz": 5.24}, "C1": {"Vzz_1e21_V_per_m2": 0.44, "asymmetry": 0.0}, "C2": {"Vzz_1e21_V_per_m2": 0.07, "asymmetry": 0.0}}}, "ground_state": {"method": "r²SCAN", "program": "dft", "energy_above_hull_meV_per_atom": 57, "magnetic_order": "none"}, "notes_on_the_results": {"notes": ["By Löwdin's projections, Al1's p orbital along the axis of Vzz holds 1.00 electrons, and the two across it 0.64 each on average; Al2's p orbital along the axis of Vzz holds 1.03 electrons, and the two across it 0.65 each on average. These counts move charge from anions to cations, so they compare only between sites with like neighbours, and to about 0.03 electron. In our tests such counts followed large changes of a gradient, but not always those of about 10%.", "At Hf1, Hf2, Hf3, Nb, C1 and C2, a coarser mesh of k-points may change the gradient by up to a quarter, or by 0.04 × 10²¹ V/m² where it is small."]}, "run_times": {"this_property": ["r²SCAN single point with electric field gradients, 2 runs (8 atoms): 18 s (1,800 k-points) and 35 s (3,528 k-points) on 16 vCPUs (AMD EPYC).", "r²SCAN single point (8 atoms, 900 k-points): 34 s on 4 vCPUs (AMD EPYC).", "Together these used 16 vCPU-minutes."]}}